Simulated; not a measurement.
{"property": "adsorption energy", "adsorbate": "CH3F", "adsorbate_name": "fluoromethane", "adsorbate_formula": "CH3F", "surface": "bare monoclinic HfO₂(-111)", "series": ["Adsorption of the fluoromethanes on bare monoclinic HfO₂(-111), changing the number of F", "Adsorption of compounds of C on bare monoclinic HfO₂(-111), changing the ligands", "Adsorption of CH3F on bare oxides, changing the oxide", "Adsorption of CH3F on monoclinic HfO₂(-111), changing how the surface is ended"], "definition": "The energy of the slab with one adsorbate, less those of the relaxed clean slab and the free adsorbate, so that a negative one means binding. It has no zero-point, thermal or spin–orbit term.", "method": "Plane-wave PAW DFT, with a dipole correction and Gaussian smearing of 0.01 eV, extrapolated to none. r²SCAN+rVV10 relaxed the slabs at a cutoff of 570 eV with the Γ point. rev-vdW-DF2, RPBE-D3, HSE06-D3 and ωB97M-V are self-consistent single points on those structures, at 510 eV (570 for ωB97M-V). D3 is the dftd3 library's, with zero damping for RPBE and Becke–Johnson damping for HSE06. The free adsorbate is in a box, at Γ. The DFT code's cutoffs are the middle of a smooth edge, and its single points have its search for lower electronic states. The slab's runs have no spin, and that with the adsorbate was tested for a magnetic state.", "slab": "The slab was cut from the bulk crystal, with 3 trilayers, of which the lowest is held. Its back is bare and relaxed. Its cell has 72 O and 36 Hf, and one adsorbate on one side, which is 0.76 per nm².", "search": "The learned potential PET-MAD with D3 proposed poses from 80 starts and 48 further moves. DFT took a few steps in 10 trials, and went on to relax 4. The search was for the whole molecule, and didn't look for its reactions, whose products may lie much lower. Starts were put in contact, so a barrier may lie between the gas and a structure here.", "known_errors": "Against 25 measured energies of small molecules on bare MgO, TiO₂ and ZnO, r²SCAN+rVV10 passed our check. It missed them by 0.12 eV on average (20% of their mean), always binding too strongly, and changes between like cases by 0.08 eV (23%). The other methods' errors in the energies were 9% in rev-vdW-DF2, 17% in RPBE-D3, 24% in HSE06-D3 and 19% in ωB97M-V. None of those adsorbates had F, so this case counts as unchecked. In 76 adsorptions of molecules on silicon and, less often, its oxide and nitride, mostly weak ones, the mean differences from our values corrected to CCSD(T) were 8% (0.05 eV) for r²SCAN+rVV10, 10% for rev-vdW-DF2, 12% for ωB97M-V, 15% for RPBE-D3 and 17% for HSE06-D3. In 70 random cases, two searches that were at least as thorough as this one differed by over 0.05 eV in five (by up to 1.2 eV, or about 50%), and in a sixth only one of them found a minimum with the molecule whole. So a lower structure is missed in a few per cent or more. In 25 cases, 1.3 to 2 times the area moved the energy by 0.02 eV on average (1%), and 0.19 at most. In 27 cases on nine crystalline faces, a slab half as thick again moved it by 0.01 eV on average (1%) and 0.08 at most, but on rutile TiO₂(110) the thickness moved it by up to 0.3 eV (12%).", "adsorption_energy_eV": {"r²SCAN+rVV10": -0.8, "rev-vdW-DF2": -0.64, "RPBE-D3": -0.51, "HSE06-D3": -0.7, "ωB97M-V": -0.81}, "agreement": "The 5 functionals agree on the sign. They span 0.30 eV, or 38% of r²SCAN+rVV10's value.", "log10_of_the_desorption_rate_per_s": {"about": "Only an estimate, which takes the binding energy for the barrier. Its prefactor of 1e15 per second is assumed, and could be off by two or three powers of ten. Each 0.1 eV of error in the energy is about another, and r²SCAN+rVV10 mostly binds too strongly, so the true rate is probably higher, and may lie outside the range. A reaction may come first.", "150 °C": {"r²SCAN+rVV10": 5, "range_over_the_functionals": [5, 9]}, "300 °C": {"r²SCAN+rVV10": 8, "range_over_the_functionals": [8, 11]}}, "in_r²SCAN+rVV10": {"geometry": {"about": "A bond here is a distance within 0.4 Å of the sum of two covalent radii, or 0.3 Å with H.", "binding": "Its F is bonded to 1 Hf of the surface.", "bonds_to_the_surface": {"adsorbate F (which had bonds to 1 C) to surface Hf (which had bonds to 6 O)": {"ang": [2.31], "bond_index_ICOBI": [0.22]}}, "height_of_its_lowest_F_over_the_outermost_O_ang": 1.2, "its_most_changed_bonds_free_and_adsorbed_ang": {"C–F": [[1.386, 1.435]], "C–H": [[1.09, 1.086], [1.09, 1.087], [1.091, 1.089]]}, "largest_move_in_the_slab_but_for_H_ang": {"Hf": 0.08}, "shortest_distance_to_its_periodic_images_ang": 10.4}, "parts_of_the_energy_eV": {"straining_the_slab": 0.08, "straining_the_adsorbate": 0.04, "joining_the_two_in_those_shapes": -0.92}, "rVV10's_term_within_the_whole_eV": -0.17, "bader_charges_e": {"net_on_the_adsorbate's_atoms": 0.0, "at_its_closest_bonds_before_and_after": {"adsorbate F (which had bonds to 1 C)": [-0.67, -0.69], "surface Hf (which had bonds to 6 O)": [2.69, 2.73]}}, "dipole_of_the_free_adsorbate_debye": 1.76, "shift_of_the_vacuum_level_on_adsorption_eV": -0.52, "vibrations": {"about": "Harmonic and unscaled. The slab is fixed. Modes against the surface are rough, and those under 100 cm⁻¹ aren't listed.", "free_per_cm": [3110, 3108, 3020, 1490, 1489, 1478, 1195, 1195, 1053], "adsorbed_per_cm": [3168, 3153, 3034, 1498, 1479, 1469, 1197, 1183, 920, 234, 178, 150, 124], "change_of_zero_point_energy_on_adsorption_eV": 0.05}, "other_relaxed_structures": [{"binding": "Its F is bonded to 1 Hf of the surface.", "closest_bonds": ["adsorbate F (which had bonds to 1 C) to surface Hf (which had bonds to 6 O), 2.36 Å"], "energy_from_the_same_zero_eV": -0.77}], "structure": {"about": "In Å, from the slab's nearest atom, with z along the outward normal.", "cell_ang": [[11.87, 0.0, 0.0], [-4.945, 11.033, 0.0], [0.0, 0.0, 26.0]], "adsorbate": ["C -1.31 -2.03 2.05", "H -0.68 -1.38 1.45", "H -0.78 -2.53 2.86", "H -2.19 -1.51 2.42", "F -1.80 -3.08 1.20"], "nearest_atoms_of_the_slab": ["O 0.00 0.00 0.00", "Hf -2.13 -3.08 -1.08", "O -3.34 -4.65 -0.46", "O -0.10 -2.50 -1.12", "O -2.74 -0.95 -0.53", "O -0.90 -4.83 -0.98", "Hf -1.53 0.87 -0.92", "Hf 1.08 -0.83 -1.44", "O -4.15 -2.60 -1.90", "Hf -2.18 -6.50 -0.91"]}}, "orbital_levels_from_the_vacuum_eV": {"about": "A thin slab's edges differ from a thick crystal's, and may be those of either face. An empty level within 1.2 eV of the vacuum is left out.", "r²SCAN+rVV10": {"clean_slab_over_the_whole_zone": {"highest_filled": -6.84, "lowest_empty": -2.36}, "free_adsorbate": {"highest_filled": -8.42}, "clean_slab_on_the_mesh": {"highest_filled": -6.86, "lowest_empty": -2.3}, "with_the_adsorbate_on_the_mesh": {"highest_filled": -6.34, "lowest_empty": -1.78, "shares_of_those_on_the_adsorbate": [0.0, 0.0]}}, "HSE06": {"clean_slab_over_the_whole_zone": {"highest_filled": -7.52, "lowest_empty": -1.91}, "free_adsorbate": {"highest_filled": -9.49}, "with_the_adsorbate_on_the_mesh": {"highest_filled": -7.02, "lowest_empty": -1.37, "shares_of_those_on_the_adsorbate": [0.0, 0.05]}}}, "runs_below": "They are those on the slab with its adsorbate, and any that ran out of memory. The references' had like inputs, and are left out with their warnings. The first steps were stopped after six on purpose, which the DFT code can call a failure.", "run_times": ["search for poses with the learned potential PET-MAD-S 1.6.0 and D3 (113 atoms): 1,005 s on 16 vCPUs (AMD EPYC).", "r²SCAN+rVV10 first steps from several poses in the DFT code, 3 runs (113 atoms): 647 to 962 s each on 8 vCPUs (Intel Xeon).", "r²SCAN+rVV10 relaxation, 3 runs (113 atoms): 125 to 305 s each on 8 vCPUs (AMD EPYC, Intel Xeon).", "r²SCAN+rVV10 forces at displaced structures, for vibrations, in the DFT code (113 atoms): 4,129 s on 8 vCPUs (Intel Xeon).", "r²SCAN+rVV10 single point, 2 runs (113 atoms): 436 to 1,190 s each on 8 vCPUs (Intel Xeon).", "rev-vdW-DF2 and RPBE single points (113 atoms): 101 s on 8 vCPUs (Intel Xeon).", "HSE06 single point (113 atoms): 2,356 s on 8 vCPUs (Intel Xeon).", "run in the DFT code that needed more memory: 1,950 s on 8 vCPUs (Intel Xeon).", "ωB97M-V single point (113 atoms): 2,715 s on 16 vCPUs (Intel Xeon)."]}